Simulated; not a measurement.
{"formula": "FeNi3Pt2", "space_group": "Fmmm", "property": "relaxed structure and formation energy", "method": {"name": "r²SCAN", "program": "dft", "known_error": "On magnetic metals in our tests, it missed measured formation enthalpies by 0.08 eV per atom and volumes by 2% on average. Its competing phases and elements may have used any of our builds. Put on one zero, their energies agreed within 0.13 meV per atom in nine of ten, but about one magnetic run in fifty ended in another state."}, "notes": ["A learned potential took the relaxation's first steps, and DFT finished it. No distortion of lower symmetry was looked for, except any that an order of spins or orbitals brings, so the crystal may be unstable against one.", "The values with spin–orbit coupling rest on a further run, with no atom moved and the spins started along c. All the others leave it out.", "The hull is built from a list of measured and predicted phases of these elements, in the same method. Most of those were relaxed by a learned potential and then loosely by DFT, which in a few left the potential's cell as it was.", "In our tests the cohesive energies of 22 transition metals missed by 0.4 eV per atom on average, and a compound carries its elements' errors in proportion.", "The states at the Fermi level are averaged over about 0.1 eV.", "A label such as Ni1 counts that element's sites, in the structure's order.", "The formation energy is relative to ferromagnetic bcc Fe, ferromagnetic fcc Ni and fcc Pt.", "Our list of phases has no other structure of this formula, so none was compared.", "r²SCAN puts the magnetic metals Cr, Fe and Co too low in energy beside many of their compounds, so one that has been made can seem unstable, most of all where that element is among its competing phases. In our tests, the formation energies of CoSb, Co₂P, Zr₂Co, HfCo₂, FeGe, FeSi and Cr₃Si lay about 0.1 to 0.2 eV per atom above measured ones, but those of Pt's alloys with Cr or Fe (CrPt₃, FePt, FePt₃ and Fe₃Pt) lay about as far below.", "r²SCAN can give a metal moments that are too large, or that the real one lacks, and can choose the wrong order."], "structure": {"cell": {"a": 5.237, "b": 8.191, "c": 14.106}, "sites": [["Fe", "8i", 0, 0, 0.166], ["Ni", "8i", 0, 0, 0.3329], ["Ni", "16m", 0, 0.2478, 0.4168], ["Pt", "8f", 0.25, 0.25, 0.25], ["Pt", "8g", 0.2497, 0, 0]], "relaxed_in": "r²SCAN", "before_relaxation": {"source": "a calculated one from the Alexandria database", "space_group": "Fmmm", "cell": {"a": 5.284, "b": 8.26, "c": 14.238}, "sites": [["Fe", "8i", 0, 0, 0.1665], ["Ni", "8i", 0, 0, 0.3328], ["Ni", "16m", 0, 0.2495, 0.4164], ["Pt", "8f", 0.25, 0.25, 0.25], ["Pt", "8g", 0.2499, 0, 0]]}}, "values": {"formation_energy_eV_per_atom": -0.088, "energy_above_hull_meV_per_atom": 124, "cohesive_energy_eV_per_atom": 5.09, "band_gap_eV": 0.0, "states_at_fermi_level_per_eV_per_atom": 0.96, "unenhanced_sommerfeld_coefficient_mJ_per_K2_per_mol_of_atoms": 2.25, "density_g_per_cm3": 13.66, "volume_Å3_per_atom": 12.61, "magnetic_order": "ferromagnetic", "kind_of_order_is_decided_in_this_method": true, "net_moment_μB_per_formula_unit": 6.19, "formation_energy_with_spin_orbit_eV_per_atom": -0.083, "band_gap_with_spin_orbit_eV": 0.0, "states_at_fermi_level_with_spin_orbit_per_eV_per_atom": 1.0, "dimensions_of_bonding": 3, "is_polar": false, "nearest_neighbours_Å": {"Fe–Ni": 2.35, "Ni–Ni": 2.35, "Pt–Pt": 2.62}, "neighbours": {"Fe": "5 Ni (1 at 2.35, 2 at 2.37 and 2 at 2.62 Å) and 6 Pt (2 at 2.68 and 4 at 2.70 Å)", "Ni1": "2 Ni at 2.35 Å, 3 Fe (1 at 2.35 and 2 at 2.62 Å) and 6 Pt at 2.70 Å", "Ni2": "4 Ni (2 at 2.35 and 2 at 2.62 Å), 1 Fe at 2.37 Å and 6 Pt (4 at 2.69 and 2 at 2.71 Å)", "Pt1": "2 Pt at 2.62 Å, 8 Ni (4 at 2.69 and 4 at 2.70 Å) and 4 Fe at 2.70 Å", "Pt2": "2 Pt at 2.62 Å, 2 Fe at 2.68 Å and 10 Ni (4 at 2.69, 2 at 2.70 and 4 at 2.71 Å)"}, "shortest_distances_of_other_pairs_Å": {"Fe–Fe": 3.53}, "lowest_mixture_of_other_formulas": [{"formula": "Ni3Pt", "space_group": "Pm-3m", "share_of_atoms": 0.333, "formation_energy_eV_per_atom": -0.09, "structure_is_from": "the Materials Project"}, {"formula": "FeNi2Pt", "space_group": "P4/mmm", "share_of_atoms": 0.333, "formation_energy_eV_per_atom": -0.242, "structure_is_from": "Alexandria"}, {"formula": "FeNiPt2", "space_group": "P4/mmm", "share_of_atoms": 0.333, "formation_energy_eV_per_atom": -0.305, "structure_is_from": "the Materials Project"}], "energy_above_that_mixture_meV_per_atom": 124}, "run_times": {"relaxation_and_ground_state": ["The learned potential PET-OMat, first guess at the structure, which DFT may not use (12 atoms): 7 s on 4 vCPUs (Intel Xeon).", "r²SCAN single point, 7 runs (12 atoms): from 13 s (245 k-points, light settings) to 40 s (245 k-points, spin-polarised, light settings) on 4 vCPUs (Intel Xeon), summing to 3.2 min.", "r²SCAN single point, 11 runs (spin-polarised): from 6 s (12 atoms, 360 k-points, light settings) to 90 s (48 atoms, 64 k-points, light settings) on 16 vCPUs, summing to 7.5 min.", "r²SCAN relaxation, 3 runs (spin-polarised, 5 steps): from 28 s (12 atoms, 252 k-points) to 77 s (24 atoms, 144 k-points) on 16 vCPUs (Intel Xeon), summing to 2.5 min.", "r²SCAN single point, with its SCF unconverged (24 atoms, 180 k-points, spin-polarised, light settings): 8.7 min on 16 vCPUs (Intel Xeon).", "r²SCAN single point (24 atoms, 180 k-points, spin-polarised, light settings): 14 min on 32 vCPUs (Intel Xeon).", "r²SCAN single point with band energies (12 atoms, 600 k-points, bands at 254 k-points, spin-polarised): 68 s on 16 vCPUs (Intel Xeon).", "r²SCAN single point with density of states (12 atoms, 135 k-points, 1,080-point k-mesh for the density of states, spin-polarised): 10 s on 16 vCPUs (AMD EPYC).", "r²SCAN+SOC single point with density of states (12 atoms, 135 k-points, 1,080-point k-mesh for the density of states): 1.8 min on 16 vCPUs (Intel Xeon).", "Together these used 13 vCPU-hours."]}}